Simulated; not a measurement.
{"formula": "Li2CoGeS4", "space_group": "Pc", "property": "lattice thermal conductivity", "of": {"temperature_K": 600}, "method": {"name": "the phonons' Boltzmann equation with three-phonon, four-phonon and isotope scattering but none by spins, and wave-like tunnelling between branches, on forces from r²SCAN", "program": "The DFT code, phono3py 4.13 and FourPhonon 1.3, with our own scripts for the force constants", "known_error": "In our test of r²SCAN near 300 K on 44 crystals that are bonded in three dimensions, it lay typically 13% above single crystals' measured values and 50% above polycrystals', and one in ten was off by a factor of 2. None of those was a metal or a magnet, or held hydrogen."}, "notes": ["The crystal is taken as perfectly ordered, and any mixing of its elements on one kind of site, as in a solid solution, would usually lower the conductivity, and greatly if their masses differ widely.", "The conductivity is a mean over directions, for the perfect lattice as it is at 0 K, whether or not that survives to this temperature.", "The force constants were fitted to the forces in 70 randomly displaced supercells, with Born charges found by perturbation theory with PBEsol+U, on the crystal as relaxed in that, with a U of 3.32 eV on Co.", "The forces are those of the antiferromagnetic state that was calculated, at 0 K. Heat that the spins carry is left out, and so is their scattering of phonons. That scattering would lower the lattice's part, above all where the spins are disordered. In our test at 300 K, MnF₂, MnO and MnTe, and NiO and Fe₂O₃ with a U, came out at 0.7 to 1.4 times their measured conductivities, but Cr₂O₃ at 3.4 times.", "The strongest bonds set the cubic forces' share, which says little of a loosely held atom.", "The carriers' medians are weighted by the heat that each mode carries, and that of the free path needn't be the product of the other two. These medians follow whichever modes still carry the heat, so more scattering can raise them.", "Branches are counted from the lowest at each wavevector.", "The phonons' mesh has 405 wavevectors, and a listed mode's share of the heat is that of all its equivalent wavevectors together. The modes nearest Γ also stand for the longer waves that the mesh misses, so their shares, and those of the lowest frequencies, depend on the mesh. The four-phonon rates are sampled at random, so the lifetime and share of a mode that is scattered mostly that way can be far off.", "Tunnelling between branches is in the conductivity, and is left out of the shares of the heat and of the medians.", "An element's sites are numbered in the order in which the structure lists them.", "The heat capacity and the diffusivity too are the vibrations' alone.", "Wavevectors q are in the reciprocal axes of the conventional cell.", "The remaining notes are on the crystal's structure and ground state.", "r²SCAN can choose the wrong magnetic order, or give one to a crystal that really has none."], "caution": "The crystal's structure or ground state is in some doubt; see the notes after the results.", "structure": {"cell": {"a": 6.215, "b": 6.517, "c": 9.993, "beta": 128.37}, "sites": [["Li", "2a", 0, 0.1587, 0], ["Li", "2a", 0.2518, 0.331, 0.7559], ["Co", "2a", 0.7422, 0.3227, 0.2477], ["Ge", "2a", 0.494, 0.1767, 0.5021], ["S", "2a", 0.1271, 0.1913, 0.4937], ["S", "2a", 0.3919, 0.3198, 0.2673], ["S", "2a", 0.6178, 0.1478, 0.0121], ["S", "2a", 0.8394, 0.3428, 0.7341]], "relaxed_in": "r²SCAN", "starting_structure": "a calculated one from the Materials Cloud three-dimensional crystals database, as copied in the data set Massive Atomic Diversity"}, "values": {"conductivity_W_per_m_K": 4.3, "conductivity_by_axis_W_per_m_K": {"a": 4.7, "b": 4.2, "c": 4.2}, "principal_conductivities_W_per_m_K": [3.9, 4.2, 4.7], "isotopically_pure_conductivity_W_per_m_K": 4.3, "conductivity_in_100_nm_grains_W_per_m_K": 2.9, "conductivity_by_axis_within_one_100_nm_grain_W_per_m_K": {"a": 3.2, "b": 2.7, "c": 2.9}, "frequency_below_which_heat_is_carried_in_100_nm_grains_cm-1": {"50%": 59, "90%": 128}, "percent_of_heat_by_the_lowest_three_branches_in_100_nm_grains": 72, "lattice_thermal_diffusivity_mm2_per_s": 2.1, "isochoric_heat_capacity_MJ_per_m3_K": 2.01, "heat_carriers": {"median_free_path_nm": 43, "median_speed_km_per_s": 2.4, "median_lifetime_ps": 17, "percent_of_heat_capacity_that_carries_half_the_heat": 0.99}, "frequency_below_which_heat_is_carried_cm-1": {"50%": 47, "90%": 109}, "percent_of_heat_by_frequency_cm-1": {"0 to 20": 7, "20 to 40": 31, "40 to 60": 26, "60 to 80": 19, "80 to 100": 5, "100 to 120": 3, "120 to 140": 3, "over 140": 5}, "percent_of_heat_by_branch": {"1": 30, "2": 30, "3": 20, "4": 4, "5": 3, "6": 1, "7 to 48": 12}, "modes_that_carry_the_most_heat": [{"branch": 3, "at": "q = (0, 1/9, 0)", "equivalent_wavevectors": 2, "frequency_cm-1": 29, "speed_km_per_s": 5.1, "lifetime_ps": 32, "percent_of_heat": 1.9}, {"branch": 1, "at": "q = (0, 1/9, 0)", "equivalent_wavevectors": 2, "frequency_cm-1": 14, "speed_km_per_s": 2.4, "lifetime_ps": 140, "percent_of_heat": 1.9}, {"branch": 2, "at": "q = (0, 1/9, 0)", "equivalent_wavevectors": 2, "frequency_cm-1": 16, "speed_km_per_s": 2.8, "lifetime_ps": 100, "percent_of_heat": 1.9}, {"branch": 2, "at": "q = (1/9, 1/9, −1/5)", "equivalent_wavevectors": 4, "frequency_cm-1": 28, "speed_km_per_s": 3.1, "lifetime_ps": 41, "percent_of_heat": 1.9}, {"branch": 3, "at": "q = (1/9, 1/9, −1/5)", "equivalent_wavevectors": 4, "frequency_cm-1": 45, "speed_km_per_s": 4.7, "lifetime_ps": 17, "percent_of_heat": 1.9}, {"branch": 2, "at": "q = (1/9, 1/9, 0)", "equivalent_wavevectors": 4, "frequency_cm-1": 29, "speed_km_per_s": 3.1, "lifetime_ps": 38, "percent_of_heat": 1.9}, {"branch": 3, "at": "q = (1/9, 1/9, 0)", "equivalent_wavevectors": 4, "frequency_cm-1": 47, "speed_km_per_s": 4.6, "lifetime_ps": 17, "percent_of_heat": 1.8}, {"branch": 1, "at": "q = (1/9, 0, −1/5)", "equivalent_wavevectors": 2, "frequency_cm-1": 18, "speed_km_per_s": 2.6, "lifetime_ps": 83, "percent_of_heat": 1.7}], "heat_capacity_weighted_anharmonic_linewidth_percent_of_frequency": 3.4, "that_linewidth_without_four_phonon_scattering_percent": 1.3, "cubic_forces_at_classical_thermal_displacements_percent_of_harmonic": 29, "four_phonon_percent_of_heat_carrying_phonons_scattering": 18, "tunnelling_percent_of_conductivity": 5}, "ground_state": {"method": "r²SCAN", "program": "dft", "energy_above_hull_meV_per_atom": 0, "magnetic_order": "antiferromagnetic"}, "notes_on_the_results": {"notes": ["The direction of the lowest principal value lies 2° from the normal to a and b.", "The conductivity would be 23% higher without four-phonon scattering, and unchanged in the relaxation-time approximation.", "Our own correction for the longest sound waves, which phono3py's mesh samples poorly, gives 13% of the conductivity.", "The grains' walls are taken to scatter every phonon. The conductivity in grains includes 0.23 W/(m K) of tunnelling, which was calculated again with the walls' scattering added to the modes' widths. The values by axis within one grain include tunnelling.", "Tunnelling isn't calculated again for the mean values without four-phonon scattering and with one isotope of each element, but is held at 0.22 W/(m K).", "By the fitted force constants, the lowest optical mode at Γ is 77 cm⁻¹, with 50% of its kinetic energy on S (22% on S2 and 20% on S4), 31% on Ge and 13% on Co; and the lowest mode of the waves that double the cell, at q = (0, 0, 1/2), is 56 cm⁻¹, with 43% of its kinetic energy on S (12% on S2 and 11% on S3), 28% on Ge and 25% on Co. A mode can be low because its atoms are heavy, so these shares needn't show which atom is held most loosely.", "A separate calculation of its harmonic spectrum, by frozen waves, found no imaginary mode at its own wavevectors.", "The remaining notes are on the crystal's structure and ground state.", "Without a U, the gap in r²SCAN of a compound with moments on an open d shell can be several times too narrow."]}, "run_times": {"this_property": ["Drawing of randomly displaced supercells: 4 s on 4 vCPUs (AMD EPYC).", "r²SCAN single point, 74 runs (spin-polarised): from 35 s (96 atoms, 4 k-points) to 6.9 min (160 atoms, 9 k-points) on 16 vCPUs, summing to 96 min.", "PBEsol+U single point, 2 runs (32 atoms, 18 k-points, spin-polarised): 28 to 44 s each on 4 vCPUs (Intel Xeon).", "PBEsol+U single point (32 atoms, 60 k-points, spin-polarised): 21 s on 16 vCPUs (AMD EPYC).", "PBEsol+U search for the lowest filling of the orbitals (32 atoms, 9 k-points, spin-polarised, light settings): 80 s on 4 vCPUs (Intel Xeon).", "PBEsol+U relaxation (32 atoms, 18 k-points, spin-polarised, 5 steps): 15 s on 16 vCPUs (AMD EPYC).", "PBEsol+U single point with band energies, 3 runs (32 atoms, 60 k-points, spin-polarised): from 33 s (bands at 20 k-points) to 61 s (bands at 66 k-points) on 16 vCPUs (AMD EPYC), summing to 2.4 min.", "PBEsol+U DFPT permittivity and Born charges with their ground state (32 atoms, 32 k-points, further k-points of its own for the field's response, spin-polarised): 96 s on 16 vCPUs (AMD EPYC).", "phono3py and FourPhonon, phonon Boltzmann transport with three-phonon scattering and randomly sampled four-phonon processes, after a fit of force constants to given forces (16 atoms, 405 three-phonon q-points): 10 min on 16 vCPUs (AMD EPYC).", "Together these used 30 vCPU-hours."]}}